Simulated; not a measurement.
{"formula": "K5GaO4", "space_group": "Pmmn", "property": "spin–orbit splittings at the band edges", "method": {"name": "r²SCAN with spin–orbit coupling", "program": "dft", "known_error": "In our tests on 11 semiconductors with no atom heavier than tellurium, r²SCAN's split-off energies were typically 5% under the measured ones (in Carrier and Wei, arXiv:cond-mat/0403409), while its gaps are usually too narrow, and its spin splittings have had only one test against measurement (Sakano et al., arXiv:1205.3005)."}, "notes": ["The bands, and so the gap, were made self-consistent with spin–orbit coupling, with no atom moved.", "The crystal has an inversion, which with time reversal keeps every level twofold, so no band's spins are split.", "The remaining notes are on the crystal's structure and ground state.", "The gap in r²SCAN is typically 20 to 30% too narrow, by our tests."], "values": {"r²SCAN_gap_without_the_coupling_eV": 2.41, "r²SCAN_gap_with_the_coupling_eV": 2.41, "valence_top_at": "Γ", "conduction_bottom_at": "Γ", "valence_spin_splitting_meV": 0, "valence_spin_splitting_coefficient_α_eV_Å": 0, "conduction_spin_splitting_meV": 0, "conduction_spin_splitting_coefficient_α_eV_Å": 0}, "structure": {"origin_choice": 2, "cell": {"a": 7.704, "b": 8.143, "c": 6.21}, "sites": [["K", "2a", 0.25, 0.25, 0.1477], ["K", "8g", 0.0143, 0.5598, 0.2639], ["Ga", "2b", 0.25, 0.75, 0.7888], ["O", "4e", 0.25, 0.5542, 0.9559], ["O", "4f", 0.5433, 0.25, 0.377]], "relaxed_in": "r²SCAN", "starting_structure": "a calculated one from the Alexandria database"}, "ground_state": {"method": "r²SCAN", "program": "dft", "energy_above_hull_meV_per_atom": 56, "magnetic_order": "none"}, "notes_on_the_results": {"notes": ["Without the coupling, neither edge is a threefold level that lies clear of the other bands, so no split-off energy is given.", "The remaining notes are on the crystal's structure and ground state.", "The crystal lies 56 meV per atom above another structure of this formula, one built by analogy with a form of Rb₅GaO₄, in space group Pbca."]}, "run_times": {"this_property": ["r²SCAN+SOC single point with band energies (20 atoms, 24 k-points, with a search for the band edges over many further k-points): 25 s on 16 vCPUs (Intel Xeon)."]}}